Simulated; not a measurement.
{"property": "hyperfine couplings of a paramagnetic defect, as ESR and ENDOR would see them", "host": "cubic BN", "formula": "BN", "defect": "Mg on a site of B next to a vacancy of N", "symbol": "Mg_B–v_N", "charge": 1, "spin_S": "1/2", "method": "Every coupling is calculated by DFT, and not measured, in the plane-wave PAW program VASP 6.6.1 (a patched build), with the tensors as in Szász, Hornos, Marsman and Gali (Phys. Rev. B 88, 075202). Each is under its method's name: the screened hybrid HSE06; DD-PBE0, an unscreened hybrid with a share of 1/ε∞ = 0.224 of exact exchange (with ε∞ from r²SCAN in our DFT code); the meta-GGA r²SCAN; or the GGA PBEsol. With less exact exchange a trapped carrier tends to spread further. The cell has 216 sites, on r²SCAN's lattice from our DFT code, with the Γ point alone, a cutoff of 405 eV and the PAW files B, Mg_pv and N. The starting structure and the spin came from an earlier search over sites, shapes and spins, in r²SCAN and HSE06 in our DFT code. HSE06 relaxed it at that spin, aiming at forces under 0.05 eV/Å. Each method was then made self-consistent at that one structure and spin, from HSE06's orbitals. The contact term includes VASP's perturbative term for the core's polarisation at B and N, which VASP finds with a GGA's potential in every method. It leaves out the frozen core's polarisation at Mg. The calculation is scalar-relativistic, with no spin–orbit coupling, and so has no g shift and no orbital term. It has no vibrations either. Nuclear spins, moments and abundances are from EasySpin's table, after Stone (IAEA INDC(NDS)-0658 and 0650).", "lab_check": "For nuclei other than transition-metal guests' own, the method passed its check against 73 measured couplings of 45 centres: HSE06's median error in a coupling's size was 7%, with 65 within 30%. DD-PBE0's was 7%, r²SCAN's 10% and PBEsol's 19%. HSE06's median error in 16 measured quadrupole couplings' sizes was 8%, and 58 of 71 centres had the point group of their source's model. Signs weren't checked, and many of the measured values were read from abstracts or from others' tables. Another 8 measured centres have no finished calculation.", "known_error": "In tests in HSE06 on a few centres, the largest coupling of the atom with the most spin changed by up to 7% in a cell twice as large (5 centres, in SiC, AlN, Si₃N₄ and HfO₂), by up to 3% with a higher cutoff and finer grids (9 centres), and by under 1% when relaxed further (10). In the first two of those tests, weaker couplings changed by up to 11% and 6%. All of those were at the Γ point. For five more centres in smaller cells of InGaZnO₄, In₂O₃ and ZnO, three of them at a mean-value point, the higher cutoff and finer grids changed none by over 4%. In narrower gaps the spin reaches further, and the errors are larger: for Se⁺ in Si, in PBEsol, 512 sites on a mesh changed the nearest Si's coupling by about 20%, and a weaker one by over a factor of two. Each PAW file was tested on a few small radicals or free ions, against all-electron X2C in PySCF in the same functional, with the coupling's operator by our own code. Each isotope below has VASP's error in a for the worst test with s-like spin, and for the worst with pure p or d spin, whose a comes from polarisation alone, where there was such a test. Those errors are percentages of the all-electron HSE06 value, and a positive one lies on the side away from zero. With p or d spin, much of r²SCAN's and PBEsol's difference from HSE06 in a is this error in the core's treatment, so b and the atoms' spins compare the functionals more fairly. The field gradients weren't tested in that way. Quadrupole couplings of B, Zn, Ga, Ge and In may be somewhat off. Searching 61 defects again, with three times the random moves, found a lower state at 7 of their 183 stable charges (4%).", "definitions": "Couplings are for H = S·A·I, with the state's whole spin S, and include the sign of the isotope's magnetic moment. The isotropic part a is the contact term. The axial part b is half of the dipolar principal value of largest size, so an axial tensor has a + 2b along its axis and a − b across it. At g = 2, 28.0 MHz splits a line by 1 mT. Vzz is the electric field gradient's principal value of largest size, and η is |Vxx − Vyy|/|Vzz|. In the methods other than HSE06, b and Vzz are from the principal values whose axes lie nearest to HSE06's. An atom's spin is the net spin, in electrons, of all the space that is nearer to it than to any other atom, so a vacancy's is shared among its neighbours. The parts by angular momentum are those within its PAW sphere, which misses much of a diffuse orbital and can take in some of a neighbour's. Places are in Å from the defect's middle. They and the axes are in the Cartesian frame of the primitive cell below. A small v is a vacancy.", "structure_in_HSE06": {"in_words": "One Mg lies 0.42 Å from a 4-fold site of B, with 3 N at 1.91 Å and 3 B at 2.48 Å. A 4-fold site of N is empty, 1.14 Å from the Mg.", "atoms_as_element_x_y_z_spin": ["Mg -0.33 0.33 0.33 0.16", "B -0.73 -1.40 -1.40 0.17", "B 1.40 -1.40 0.73 0.17", "B 1.40 0.73 -1.40 0.17", "N -1.57 -0.44 1.57 0.01", "N 0.44 1.57 1.57 0.01", "N -1.57 1.57 -0.44 0.01"]}, "spin_on_all_atoms_by_element": {"HSE06": {"B": 0.59, "Mg": 0.17, "N": 0.24}, "DD-PBE0": {"B": 0.59, "Mg": 0.16, "N": 0.24}, "r²SCAN": {"B": 0.6, "Mg": 0.16, "N": 0.24}, "PBEsol": {"B": 0.57, "Mg": 0.14, "N": 0.29}}, "isotopes": {"²⁵Mg": {"I": "5/2", "γ/2π_MHz/T": -2.608, "Q_barn": 0.199, "natural_abundance_percent": 10.0, "tests_on_radicals": {"with s-like spin": {"all_electron_a_in_HSE06_MHz": -177, "VASP's_error_percent": {"HSE06": 0, "r²SCAN": -6, "PBEsol": 0}}, "VASP's_error_in_b_in_HSE06_percent": 1}}, "¹¹B": {"I": "3/2", "γ/2π_MHz/T": 13.663, "Q_barn": 0.04059, "natural_abundance_percent": 80.1, "tests_on_radicals": {"with s-like spin": {"all_electron_a_in_HSE06_MHz": 375, "VASP's_error_percent": {"HSE06": 1, "r²SCAN": 2, "PBEsol": 4}}, "with pure p spin": {"all_electron_a_in_HSE06_MHz": -22.0, "VASP's_error_percent": {"HSE06": 99, "r²SCAN": -81, "PBEsol": 5}}, "VASP's_error_in_b_in_HSE06_percent": 2}}, "¹⁴N": {"I": "1", "γ/2π_MHz/T": 3.078, "Q_barn": 0.02044, "natural_abundance_percent": 99.632, "tests_on_radicals": {"with s-like spin": {"all_electron_a_in_HSE06_MHz": 127, "VASP's_error_percent": {"HSE06": 2, "r²SCAN": 13, "PBEsol": 5}}, "with pure p spin": {"all_electron_a_in_HSE06_MHz": 26.2, "VASP's_error_percent": {"HSE06": 6, "r²SCAN": 67, "PBEsol": 22}}, "VASP's_error_in_b_in_HSE06_percent": 3}}}, "about_the_shells": "No symmetry was imposed on the runs. The approximate point group has those of the crystal's operations that keep the nearby atoms within 0.07 Å (0.2 Å in a flexible network, if its bonds match), and the main spins and their couplings within 15%, in HSE06 or on a mesh if one was run. Spins and tensors are averaged over it, since the supercell and its k-point often have less symmetry than the defect. Where they split like nuclei by more than that, the group found is too low. A shell is the nuclei of one element that lie about as far from the defect's middle and whose principal values match within about 5% of the largest, by symmetry or by chance. Its values are their mean, and its place, neighbours and axis are those of one of them. Only the defect's own atoms, those with the most spin and the most strongly coupled are given, and none that lies nearly as close to the defect's image in the next cell. The values are for one frozen structure, whose spin can be gathered on fewer atoms than ESR finds. A real centre that hops or tunnels between like distortions shows their average, and one on another of the host's sites may differ.", "approximate_point_group": "C3v", "shells": [{"nucleus": "²⁵Mg", "count": 1, "role": "the defect's own", "place_Å": "-0.33 0.33 0.33", "from_the_nearest_atom_with_the_most_spin_Å": 2.48, "neighbours": "3 N at 1.91 Å", "spin_on_each_atom": {"HSE06": 0.165, "DD-PBE0": 0.164, "r²SCAN": 0.161, "PBEsol": 0.143}, "spin_in_its_sphere_in_HSE06": {"s": 0.021, "p": 0.03, "d": 0.003}, "isotropic_a_MHz": {"HSE06": -48.7, "DD-PBE0": -48.1, "r²SCAN": -43.9, "PBEsol": -38.3}, "axial_b_MHz": {"HSE06": -5.16, "DD-PBE0": -5.13, "r²SCAN": -5.24, "PBEsol": -4.74}, "principal_values_in_HSE06_MHz": [-59.0, -43.5, -43.5], "axis_of_b_in_HSE06": "0.58 -0.58 -0.58", "quadrupole_coupling_eQVzz/h_MHz": {"HSE06": 4.67, "DD-PBE0": 4.74, "r²SCAN": 4.37, "PBEsol": 5.85}, "η_in_HSE06": 0.0}, {"nucleus": "¹¹B", "count": 3, "role": "the one with the most spin in HSE06", "place_Å": "1.40 -1.40 0.73", "neighbours": "3 N at 1.48 to 1.49 Å", "spin_on_each_atom": {"HSE06": 0.167, "DD-PBE0": 0.166, "r²SCAN": 0.168, "PBEsol": 0.154}, "spin_in_its_sphere_in_HSE06": {"s": 0.005, "p": 0.067}, "isotropic_a_MHz": {"HSE06": 7.2, "DD-PBE0": 7.3, "r²SCAN": 18.5, "PBEsol": 7.27}, "core's_part_of_a_in_HSE06_MHz": -12.1, "axial_b_MHz": {"HSE06": 10.2, "DD-PBE0": 10.2, "r²SCAN": 10.7, "PBEsol": 9.77}, "principal_values_in_HSE06_MHz": [27.5, -3.04, -2.9], "axis_of_b_in_HSE06": "0.57 -0.57 0.58", "quadrupole_coupling_eQVzz/h_MHz": {"HSE06": 3.44, "DD-PBE0": 3.42, "r²SCAN": 3.32, "PBEsol": 3.05}, "η_in_HSE06": 0.05}, {"nucleus": "¹¹B", "count": 6, "place_Å": "3.06 -1.25 2.41", "from_the_nearest_atom_with_the_most_spin_Å": 2.37, "neighbours": "4 N at 1.54 to 1.61 Å", "spin_on_each_atom": {"HSE06": 0.007, "DD-PBE0": 0.007, "r²SCAN": 0.007, "PBEsol": 0.008}, "spin_in_its_sphere_in_HSE06": {"s": 0.001, "p": 0.005}, "isotropic_a_MHz": {"HSE06": 5.34, "DD-PBE0": 5.33, "r²SCAN": 6.03, "PBEsol": 4.99}, "core's_part_of_a_in_HSE06_MHz": -0.66, "axial_b_MHz": {"HSE06": 1.0, "DD-PBE0": 1.01, "r²SCAN": 1.02, "PBEsol": 1.01}, "principal_values_in_HSE06_MHz": [7.34, 4.43, 4.24], "axis_of_b_in_HSE06": "0.56 -0.56 0.61", "quadrupole_coupling_eQVzz/h_MHz": {"HSE06": 0.8, "DD-PBE0": 0.8, "r²SCAN": 0.81, "PBEsol": 0.76}, "η_in_HSE06": 0.27}, {"nucleus": "¹¹B", "count": 3, "place_Å": "3.06 -3.06 0.59", "from_the_nearest_atom_with_the_most_spin_Å": 2.36, "neighbours": "4 N at 1.54 to 1.61 Å", "spin_on_each_atom": {"HSE06": 0.006, "DD-PBE0": 0.006, "r²SCAN": 0.006, "PBEsol": 0.006}, "spin_in_its_sphere_in_HSE06": {"s": 0.001, "p": 0.003}, "isotropic_a_MHz": {"HSE06": 3.51, "DD-PBE0": 3.51, "r²SCAN": 3.91, "PBEsol": 3.22}, "core's_part_of_a_in_HSE06_MHz": -0.44, "axial_b_MHz": {"HSE06": 0.85, "DD-PBE0": 0.86, "r²SCAN": 0.88, "PBEsol": 0.85}, "principal_values_in_HSE06_MHz": [5.22, 2.75, 2.57], "axis_of_b_in_HSE06": "-0.59 0.59 -0.54", "quadrupole_coupling_eQVzz/h_MHz": {"HSE06": 0.8, "DD-PBE0": 0.8, "r²SCAN": 0.81, "PBEsol": 0.77}, "η_in_HSE06": 0.26}, {"nucleus": "¹¹B", "count": 3, "place_Å": "-0.57 -3.05 0.57", "from_the_nearest_atom_with_the_most_spin_Å": 2.58, "neighbours": "4 N at 1.55 to 1.57 Å", "spin_on_each_atom": {"HSE06": 0.003, "DD-PBE0": 0.003, "r²SCAN": 0.003, "PBEsol": 0.004}, "spin_in_its_sphere_in_HSE06": {"s": 0.001, "p": 0.002}, "isotropic_a_MHz": {"HSE06": 3.3, "DD-PBE0": 3.31, "r²SCAN": 3.69, "PBEsol": 3.19}, "core's_part_of_a_in_HSE06_MHz": -0.16, "axial_b_MHz": {"HSE06": 0.73, "DD-PBE0": 0.73, "r²SCAN": 0.76, "PBEsol": 0.66}, "principal_values_in_HSE06_MHz": [4.77, 2.61, 2.52], "axis_of_b_in_HSE06": "0.21 0.95 -0.21", "quadrupole_coupling_eQVzz/h_MHz": {"HSE06": -0.34, "DD-PBE0": -0.34, "r²SCAN": -0.34, "PBEsol": -0.32}, "η_in_HSE06": 0.95}, {"nucleus": "¹¹B", "count": 3, "place_Å": "3.05 -1.22 -1.23", "from_the_nearest_atom_with_the_most_spin_Å": 2.56, "neighbours": "4 N at 1.55 to 1.57 Å", "spin_on_each_atom": {"HSE06": 0.003, "DD-PBE0": 0.003, "r²SCAN": 0.003, "PBEsol": 0.003}, "spin_in_its_sphere_in_HSE06": {"p": 0.001}, "isotropic_a_MHz": {"HSE06": 2.36, "DD-PBE0": 2.36, "r²SCAN": 2.74, "PBEsol": 2.21}, "core's_part_of_a_in_HSE06_MHz": -0.14, "axial_b_MHz": {"HSE06": 0.73, "DD-PBE0": 0.73, "r²SCAN": 0.75, "PBEsol": 0.64}, "principal_values_in_HSE06_MHz": [3.83, 1.65, 1.61], "axis_of_b_in_HSE06": "0.97 -0.18 -0.18", "quadrupole_coupling_eQVzz/h_MHz": {"HSE06": -0.41, "DD-PBE0": -0.41, "r²SCAN": -0.4, "PBEsol": -0.38}, "η_in_HSE06": 0.95}, {"nucleus": "¹⁴N", "count": 6, "place_Å": "2.13 1.47 -0.33", "from_the_nearest_atom_with_the_most_spin_Å": 1.49, "neighbours": "4 B at 1.49 to 1.61 Å", "spin_on_each_atom": {"HSE06": 0.019, "DD-PBE0": 0.019, "r²SCAN": 0.018, "PBEsol": 0.02}, "spin_in_its_sphere_in_HSE06": {"p": 0.012}, "isotropic_a_MHz": {"HSE06": 0.84, "DD-PBE0": 0.78, "r²SCAN": 1.93, "PBEsol": 0.17}, "core's_part_of_a_in_HSE06_MHz": -0.95, "axial_b_MHz": {"HSE06": 1.33, "DD-PBE0": 1.33, "r²SCAN": 1.36, "PBEsol": 1.34}, "principal_values_in_HSE06_MHz": [3.5, -0.55, -0.43], "axis_of_b_in_HSE06": "0.77 0.63 -0.11", "quadrupole_coupling_eQVzz/h_MHz": {"HSE06": -0.82, "DD-PBE0": -0.82, "r²SCAN": -0.83, "PBEsol": -0.77}, "η_in_HSE06": 0.5}, {"nucleus": "¹⁴N", "count": 3, "place_Å": "2.13 -2.13 -0.33", "from_the_nearest_atom_with_the_most_spin_Å": 1.48, "neighbours": "4 B at 1.48 to 1.61 Å", "spin_on_each_atom": {"HSE06": 0.02, "DD-PBE0": 0.02, "r²SCAN": 0.02, "PBEsol": 0.021}, "spin_in_its_sphere_in_HSE06": {"p": 0.011}, "isotropic_a_MHz": {"HSE06": 0.27, "DD-PBE0": 0.22, "r²SCAN": 1.32, "PBEsol": -0.34}, "core's_part_of_a_in_HSE06_MHz": -0.95, "axial_b_MHz": {"HSE06": 1.39, "DD-PBE0": 1.39, "r²SCAN": 1.49, "PBEsol": 1.39}, "principal_values_in_HSE06_MHz": [3.04, -1.21, -1.02], "axis_of_b_in_HSE06": "0.71 -0.71 -0.05", "quadrupole_coupling_eQVzz/h_MHz": {"HSE06": -0.5, "DD-PBE0": -0.5, "r²SCAN": -0.51, "PBEsol": -0.48}, "η_in_HSE06": 0.62}], "agreement_between_methods": {"about": "Each is against HSE06. The overlap is 1 − Σ|s − s′|/Σ(|s| + |s′|) over all atoms, and is 1 where their spins are the same. The counts and the mean are over the shells above that have a principal value of 5 MHz or more in HSE06, and the mean is of the changes' sizes, in the principal value whose axis lies nearest to that of HSE06's largest. DD-PBE0 has nearly HSE06's share of exact exchange in this host, so their agreement is little test.", "DD-PBE0": {"overlap_of_the_atoms'_spins": 1.0, "shells_with_the_same_sign_of_a": "4 of 4", "same_strongest_shell": true, "mean_change_in_the_largest_principal_value_percent": 0}, "r²SCAN": {"overlap_of_the_atoms'_spins": 0.99, "shells_with_the_same_sign_of_a": "4 of 4", "same_strongest_shell": true, "mean_change_in_the_largest_principal_value_percent": 18}, "PBEsol": {"overlap_of_the_atoms'_spins": 0.94, "shells_with_the_same_sign_of_a": "4 of 4", "same_strongest_shell": true, "mean_change_in_the_largest_principal_value_percent": 8}}, "host_crystal": {"space_group": "F-43m", "primitive_cell_Å": ["1.8049 -1.8049 0.0000", "-1.8049 0.0000 -1.8049", "1.8049 1.8049 0.0000"], "supercell_matrix": [[-3, 0, 3], [-3, 0, -3], [-3, -6, -3]], "nearest_image_Å": 10.8}, "run_times": ["a rough start in PBEsol or PBEsol+U, an HSE06 relaxation, and the couplings in HSE06 and then in the three other methods, in VASP (215 atoms): 2,862 s on 16 vCPUs (AMD EPYC)."]}